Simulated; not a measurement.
{"formula": "Rb2OsBr2Cl4", "space_group": "Fmmm", "property": "relaxed structure and formation energy", "method": {"name": "r²SCAN+rVV10", "program": "dft"}, "notes": ["A learned potential took the relaxation's first steps, and DFT finished it. No distortion of lower symmetry was looked for, except any that an order of spins or orbitals brings, so the crystal may be unstable against one.", "The values with spin–orbit coupling rest on a further run, with no atom moved and the spins started along c. All the others leave it out.", "The hull is built from a list of measured and predicted phases of these elements, in the same method. Most of those were relaxed by a learned potential and then loosely by DFT, which in a few left the potential's cell as it was.", "In our tests the cohesive energies of 22 transition metals missed by 0.4 eV per atom on average, and a compound carries its elements' errors in proportion.", "A label such as Cl1 counts that element's sites, in the structure's order.", "The formation energy is relative to bcc Rb, hcp Os, solid Br₂ and Cl₂ molecules.", "Our list of phases has no other structure of this formula, so none was compared.", "Its gap is called direct or indirect in the zone of the magnetic cell, which is twice as large as the crystal's primitive cell and folds its bands.", "Without a U, the gap in r²SCAN+rVV10 of a compound with moments on an open d shell can be several times too narrow.", "The magnetic orders were compared without spin–orbit coupling, which is strong on Os, and can change which is lowest.", "r²SCAN+rVV10 can choose the wrong magnetic order, or give one to a crystal that really has none."], "caution": "Some of these results are doubtful; see the notes after them.", "values": {"formation_energy_eV_per_atom": -1.37, "energy_above_hull_meV_per_atom": 3, "cohesive_energy_eV_per_atom": 3.42, "band_gap_eV": 0.3, "gap_is_direct": false, "least_direct_gap_eV": 0.36, "density_g_per_cm3": 4.37, "volume_Å3_per_atom": 28.0, "magnetic_order": "antiferromagnetic", "kind_of_order_is_decided_in_this_method": true, "net_moment_μB_per_formula_unit": 0.0, "formation_energy_with_spin_orbit_eV_per_atom": -1.379, "band_gap_with_spin_orbit_eV": 0.4, "dimensions_of_bonding": 3, "is_polar": false, "nearest_neighbours_Å": {"Os–Cl": 2.31, "Os–Br": 2.5, "Rb–Cl": 3.51}, "neighbours": {"Rb": "8 Cl (4 at 3.51 and 4 at 3.62 Å) and 4 Br at 3.53 Å [RbCl₈Br₄ cuboctahedron]", "Os": "4 Cl (2 at 2.31 and 2 at 2.36 Å) and 2 Br at 2.50 Å [OsCl₄Br₂ octahedron]", "Br": "1 Os at 2.50 Å and 4 Rb at 3.53 Å", "Cl1": "1 Os at 2.31 Å and 4 Rb at 3.62 Å", "Cl2": "1 Os at 2.36 Å and 4 Rb at 3.51 Å"}, "lowest_mixture_of_other_formulas": [{"formula": "Rb2OsCl6", "space_group": "I4/mmm", "share_of_atoms": 0.667, "formation_energy_eV_per_atom": -1.515, "structure_is_by_analogy": true}, {"formula": "Rb2OsBr6", "space_group": "Fm-3m", "share_of_atoms": 0.333, "formation_energy_eV_per_atom": -1.087, "structure_is_by_analogy": true}], "energy_above_that_mixture_meV_per_atom": 3}, "structure": {"cell": {"a": 9.634, "b": 10.153, "c": 10.307}, "sites": [["Rb", "8f", 0.25, 0.25, 0.25], ["Os", "4a", 0, 0, 0], ["Br", "8h", 0, 0.2466, 0], ["Cl", "8g", 0.2396, 0, 0], ["Cl", "8i", 0, 0, 0.2293]], "relaxed_in": "r²SCAN+rVV10", "before_relaxation": {"source": "a calculated one from the Alexandria database", "space_group": "I4/mmm", "cell": {"a": 7.349, "c": 10.367}, "sites": [["Rb", "4d", 0, 0.5, 0.25], ["Os", "2a", 0, 0, 0], ["Br", "4e", 0, 0, 0.2427], ["Cl", "8h", 0.2263, 0.2263, 0]]}}, "notes_on_the_results": {"notes": ["The crystal's relaxation began in space group I4/mmm with 9 atoms in the primitive cell, and didn't keep that symmetry.", "By the formula's charges, its Os has four 5d electrons, and in an octahedron spin–orbit coupling usually leaves such an ion with no moment (J = 0). So the real crystal may well have no moments on Os, and no order of them. In our tests K₂OsBr₆ and Ba₂YIrO₆ kept their moments even with the coupling, though both are really non-magnetic (Warzanowski et al., doi:10.1103/PhysRevB.108.125120, 2023; and Hammerath et al., arXiv:1707.06027, 2017)."], "on_the_method": {"known_error": "On compounds with a large volume per atom in our tests, it missed measured formation enthalpies by 0.06 eV per atom and volumes by 1.7% on average. Its competing phases and elements may have used any of our builds. Put on one zero, their energies agreed within 0.13 meV per atom in nine of ten, but about one magnetic run in fifty ended in another state."}}, "run_times": {"relaxation_and_ground_state": ["The learned potential PET-MAD, first guess at the structure, which DFT may not use (9 atoms): 16 s on 4 vCPUs (AMD EPYC).", "r²SCAN+rVV10 single point, 6 runs (9 atoms): from 12 s (75 k-points, spin-polarised) to 20 s (75 k-points, spin-polarised, light settings) on 4 vCPUs (Intel Xeon), summing to 92 s.", "r²SCAN+rVV10 single point, 6 runs (18 atoms, spin-polarised): from 6 s to 21 s (both of those: 64 k-points, light settings) on 16 vCPUs, summing to 92 s.", "r²SCAN+rVV10 relaxation (9 atoms, 144 k-points, spin-polarised, 7 steps): 83 s on 16 vCPUs (Intel Xeon).", "r²SCAN+rVV10 single point, 2 runs (spin-polarised): 31 s (9 atoms, 7×7×7 k-mesh) and 40 s (18 atoms, 64 k-points, light settings) on 16 vCPUs (Intel Xeon).", "r²SCAN+rVV10 single point (9 atoms, 128 k-points, spin-polarised, light settings): 41 s on 4 vCPUs (Intel Xeon).", "r²SCAN+rVV10 relaxation, 4 runs (spin-polarised): from 9 s (18 atoms, 32 k-points, 5 steps) to 26 s (9 atoms, 7×7×7 k-mesh, 2 steps) on 16 vCPUs, summing to 62 s.", "r²SCAN+rVV10 single point with band energies, 3 runs (18 atoms, spin-polarised): from 8 s (32 k-points, bands at 12 k-points) to 52 s (72 k-points, bands at 67 k-points) on 16 vCPUs, summing to 72 s.", "r²SCAN+rVV10+SOC single point with band energies (18 atoms, 32 k-points, bands at 12 k-points): 70 s on 16 vCPUs (Intel Xeon).", "Together these used 2.2 vCPU-hours."]}}